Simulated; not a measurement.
{"material": "amorphous SiO₂/largely crystalline HfO₂ with an oxide layer of 50% Al and 50% Ce, at 10.9×10¹⁴ cations/cm²", "family": "thinner and thicker dipole layers between amorphous silica and largely crystalline hafnia", "design": {"dopant": "Al", "codopant": "Ce", "share": 50, "cations": 12}, "added_cations_1e14_per_cm2": {"Al": 5.44, "Ce": 5.44}, "method": "Learned potentials made this structure. NEP89 quenched the two films, and PET-MAD relaxed them, and then, with every mass set to 25 u, melted the middle of the stack at 5000 K, held it at 3200 K for 4.5 ps, cooled it to 1400 K in 9 ps and then to 100 K, and relaxed it. r²SCAN at 500 eV (PAW, Γ point, dipole correction) then relaxed it for up to 12 steps, towards 0.12 eV/Å. Atoms tagged 0 stayed where the potentials put them, and those tagged 2 moved as one body. The undoped stacks' and crystalline oxides' values were calculated beforehand in the DFT code, with the same PAW files. A threshold shift is the vacuum step of a blank, which is the same stack with a layer of HfO₂, less this stack's. The blank's layer has as many cations as this one. What HSE06 adds to the blank is taken from a blank with eight. No cell was tested for whether bonds still join the silica to the hafnia.", "check_against_measurements": "At this dose the method failed its check. With La, Al and Y, mean shifts from the blank were 0.37 V off, where predicting no shift gives 0.29, though the three came out in the measured order. From the stack with no layer, which wasn't the check's zero, they were 0.20 V off. The measured values were interpolated or scaled from other doses, and the other elements and quantities are unchecked at this one. Measured with Al alone, in other stacks: +40 mV for each 10¹⁴/cm² (Suarez-Segovia et al., IEEE Electron Device Letters), and +0.12 V for 0.56 nm of its oxide (Zheng et al., IEEE Transactions on Electron Devices, 2022). No measured shift was compared for Ce.", "limits": "There is no silicon channel, gate metal or fixed charge, and the layer was put at the interface by hand. The potentials have no explicit long-range electrostatics. PET-MAD's energies favour large dipoles more than r²SCAN's do, so it probably exaggerates differences between layers. The slab's free faces can set its gap. The melt's height is fixed by an assumed volume for each oxide, which the added thickness mostly repeats.", "note": "This is one small glass. Its step scatters from glass to glass by 0.6 to 1.2 V, depending on the layer, so only the mean of many is a prediction. A state's shares are as the DFT code divides it among the atoms, and another division would give other shares.", "zero_of_the_shifts": "The blank only adds HfO₂ to HfO₂, which should shift nothing, yet its vacuum step lies 0.41 ± 0.05 V from that of the stack with no layer, for an unknown cause. So the zero of these shifts is unsure by about that much, and those from the blank were mostly more negative than the measured ones.", "threshold_shift_of_all_cells_V": {"mean": -0.475, "standard_error": 0.065, "cells": 122, "mean_from_the_stack_with_no_layer": -0.058}, "r2SCAN": {"vacuum_step_hafnia_less_silica_eV": -1.738, "slab_gap_eV": 1.293, "highest_filled_state_shares": {"Si": 0.01, "O": 0.94, "Hf": 0.03, "Al": 0.0, "Ce": 0.02}, "lowest_empty_state_shares": {"Si": 0.0, "O": 0.04, "Hf": 0.0, "Al": 0.0, "Ce": 0.96}, "threshold_shift_V": 0.014, "largest_force_left_eV_per_angstrom": 0.12, "dopants": {"Al": {"effective_coordination_number": 4.06, "oxygen_bond_angstrom": 1.774, "share_of_its_oxygens_on_Si": 0.35, "share_of_its_oxygens_on_Hf": 0.5}, "Ce": {"effective_coordination_number": 4.76, "oxygen_bond_angstrom": 2.223, "share_of_its_oxygens_on_Si": 0.3, "share_of_its_oxygens_on_Hf": 0.43}}, "Si_O_Si_bridges": 41, "oxygens_on_one_Si": 15, "O_O_bonds": 0}, "structure_from_the_learned_potentials": {"cell_angstrom": [10.5, 10.5, 30.0], "elements": "Si Si O O Si O O Si O Si Si Si O O O O Si Si O O O O Si O O O O O Si O Si O O O O O Si O Si O Si O O O O O O O O O Si O Si Si Si Si O Si O O O O O Si Si O O O O O O Si O O O O O O Hf O O O O O Hf O O Hf O Hf O O Hf O O O Hf Hf O Hf Hf O O Hf O O O O Hf Hf O Hf Hf Hf O O O O Hf O O O O O O O Hf O Hf Hf O O Hf O O O O Hf Hf Hf O Hf O O Al O O O O O O Ce O O Al O Ce O Al Ce Ce O Al Al O O O Al O O O O Ce Ce O O O", "tags": "100111101110010111010010101001011010100111000111111010001110000100111010112212212112222221111121121222211212222121211112221111112122212121211122111111111111111111111111111111111", "positions_angstrom": [[5.051, 5.675, 13.913], [10.06, 7.42, 6.228], [2.42, 7.739, 7.366], [3.422, 8.114, 9.706], [9.525, 0.554, 14.934], [0.708, 3.463, 9.407], [6.504, 4.33, 10.567], [6.4, 3.985, 6.774], [5.684, 9.531, 10.044], [3.642, 6.208, 17.819], [8.477, 9.351, 12.919], [7.18, 6.887, 5.922], [9.618, 8.591, 7.28], [6.569, 1.94, 15.19], [2.889, 2.609, 8.291], [0.644, 9.58, 9.82], [10.312, 3.391, 10.746], [7.771, 4.35, 9.567], [6.654, 5.325, 5.832], [8.566, 5.743, 9.786], [2.307, 5.9, 5.571], [6.117, 7.909, 5.191], [5.067, 5.355, 10.92], [0.992, 3.598, 6.765], [3.556, 6.146, 11.336], [8.722, 7.001, 5.362], [8.655, 6.565, 12.382], [6.251, 1.048, 8.338], [8.091, 9.01, 7.645], [8.581, 0.353, 13.553], [3.432, 8.661, 8.217], [2.333, 0.89, 10.459], [8.334, 8.449, 14.318], [0.709, 1.144, 8.212], [3.098, 10.5, 13.892], [4.889, 4.062, 7.344], [9.45, 6.125, 11.076], [2.571, 5.163, 8.045], [4.986, 8.916, 5.816], [4.224, 4.353, 9.88], [1.623, 0.192, 9.183], [9.873, 9.177, 12.14], [0.806, 8.001, 5.324], [0.138, 6.085, 6.989], [6.625, 2.439, 6.193], [0.74, 4.24, 16.025], [7.093, 1.117, 10.915], [8.782, 3.198, 10.179], [8.637, 10.441, 16.161], [0.528, 0.048, 14.822], [3.258, 7.691, 11.239], [2.778, 10.134, 8.209], [0.459, 8.623, 11.087], [1.266, 2.675, 8.1], [3.678, 4.028, 8.411], [6.469, 0.862, 6.714], [5.915, 6.844, 10.673], [5.913, 8.395, 11.164], [5.261, 4.87, 12.502], [7.447, 4.266, 7.974], [7.717, 10.283, 6.658], [4.834, 8.659, 7.422], [3.55, 8.438, 5.13], [6.782, 0.192, 9.648], [1.484, 5.181, 6.819], [7.299, 7.582, 7.408], [4.74, 2.028, 12.469], [7.991, 9.675, 9.122], [0.4, 2.456, 11.918], [5.354, 0.035, 5.789], [1.889, 8.319, 11.851], [2.321, 7.546, 5.752], [2.504, 6.234, 19.051], [7.448, 7.809, 17.018], [3.522, 4.237, 24.819], [5.967, 7.731, 24.867], [4.994, 9.334, 18.937], [6.287, 5.98, 23.055], [7.404, 0.732, 23.335], [4.721, 2.134, 19.194], [3.566, 5.976, 22.859], [4.983, 6.348, 18.733], [2.33, 7.742, 21.162], [8.82, 9.479, 22.858], [7.404, 4.231, 23.341], [8.774, 7.732, 24.816], [3.521, 0.732, 24.81], [2.155, 7.729, 23.337], [5.962, 0.727, 24.86], [8.741, 6.208, 17.179], [1.37, 1.164, 17.345], [8.926, 5.862, 15.18], [9.013, 9.528, 20.741], [7.596, 7.695, 21.188], [8.768, 0.734, 24.811], [7.274, 2.502, 19.351], [0.989, 7.75, 19.456], [10.068, 5.979, 24.444], [7.769, 6.183, 19.083], [2.155, 4.231, 23.341], [4.82, 9.477, 24.438], [6.286, 2.482, 23.053], [1.04, 9.48, 23.057], [2.206, 1.041, 15.582], [3.508, 7.593, 16.962], [5.966, 4.226, 24.87], [4.938, 7.686, 20.91], [8.814, 2.485, 22.859], [4.818, 5.978, 24.446], [2.152, 0.731, 23.339], [3.565, 2.487, 22.86], [8.862, 5.839, 20.762], [7.407, 7.729, 23.34], [3.46, 2.519, 20.717], [1.036, 5.979, 23.05], [7.642, 0.736, 21.171], [5.94, 9.711, 15.245], [6.02, 3.807, 17.426], [8.922, 2.531, 20.623], [8.772, 4.237, 24.816], [3.568, 9.477, 22.854], [1.035, 2.48, 23.049], [2.357, 0.652, 21.056], [4.909, 0.487, 21.052], [2.538, 4.324, 21.288], [7.536, 9.481, 19.35], [0.968, 0.769, 19.3], [9.842, 2.067, 18.757], [10.067, 9.479, 24.446], [3.768, 5.929, 20.761], [0.717, 7.727, 24.866], [0.711, 0.731, 24.868], [4.817, 2.48, 24.445], [4.927, 4.296, 20.454], [0.715, 4.227, 24.867], [10.06, 4.316, 20.184], [3.524, 7.73, 24.809], [3.73, 9.409, 20.777], [10.066, 2.48, 24.443], [6.45, 7.733, 19.44], [8.897, 4.224, 17.416], [6.23, 0.635, 19.56], [6.291, 9.478, 23.047], [8.814, 5.982, 22.858], [4.611, 3.723, 16.346], [7.732, 4.225, 21.282], [7.158, 8.924, 12.078], [10.401, 9.449, 19.181], [1.839, 2.522, 14.193], [1.928, 2.629, 19.423], [8.372, 3.608, 13.242], [0.625, 3.891, 18.084], [10.119, 0.808, 20.913], [5.158, 4.482, 14.929], [7.507, 9.123, 15.859], [3.429, 4.788, 17.132], [6.691, 2.573, 12.602], [10.373, 4.846, 11.533], [5.328, 0.833, 15.988], [7.823, 2.337, 16.9], [2.614, 1.691, 12.352], [3.711, 10.187, 16.388], [5.817, 3.551, 19.134], [3.679, 9.166, 17.767], [6.3, 0.774, 17.492], [4.016, 2.104, 16.023], [9.522, 2.15, 15.287], [7.999, 6.695, 13.965], [3.741, 6.644, 14.114], [10.106, 7.543, 20.834], [10.447, 7.235, 10.501], [10.464, 6.571, 18.107], [10.321, 3.876, 14.156], [4.12, 8.686, 14.464], [6.26, 6.761, 14.088], [2.431, 9.361, 19.016], [4.495, 8.5, 12.061]]}, "structure_after_r2SCAN": {"cell_angstrom": [10.5, 10.5, 30.0], "elements": "Si Si O O Si O O Si O Si Si Si O O O O Si Si O O O O Si O O O O O Si O Si O O O O O Si O Si O Si O O O O O O O O O Si O Si Si Si Si O Si O O O O O Si Si O O O O O O Si O O O O O O Hf O O O O O Hf O O Hf O Hf O O Hf O O O Hf Hf O Hf Hf O O Hf O O O O Hf Hf O Hf Hf Hf O O O O Hf O O O O O O O Hf O Hf Hf O O Hf O O O O Hf Hf Hf O Hf O O Al O O O O O O Ce O O Al O Ce O Al Ce Ce O Al Al O O O Al O O O O Ce Ce O O O", "tags": "100111101110010111010010101001011010100111000111111010001110000100111010112212212112222221111121121222211212222121211112221111112122212121211122111111111111111111111111111111111", "positions_angstrom": [[4.926, 5.534, 13.88], [10.06, 7.42, 6.228], [2.42, 7.739, 7.366], [3.391, 8.068, 9.689], [9.274, 0.404, 14.932], [0.692, 3.444, 9.415], [6.474, 4.28, 10.571], [6.4, 3.985, 6.774], [5.613, 9.478, 10.004], [3.194, 5.96, 17.697], [8.397, 9.233, 12.87], [7.18, 6.887, 5.922], [9.618, 8.591, 7.28], [6.283, 1.731, 15.1], [2.889, 2.609, 8.291], [0.636, 9.524, 9.813], [10.239, 3.31, 10.709], [7.732, 4.303, 9.565], [6.654, 5.325, 5.832], [8.532, 5.69, 9.791], [2.307, 5.9, 5.571], [6.117, 7.909, 5.191], [5.032, 5.288, 10.91], [0.992, 3.598, 6.765], [3.497, 6.071, 11.319], [8.722, 7.001, 5.362], [8.619, 6.488, 12.372], [6.251, 1.048, 8.338], [8.091, 9.01, 7.645], [8.414, 0.237, 13.501], [3.432, 8.661, 8.217], [2.281, 0.863, 10.449], [8.172, 8.328, 14.256], [0.709, 1.144, 8.212], [2.828, 10.349, 13.839], [4.889, 4.062, 7.344], [9.421, 6.049, 11.074], [2.571, 5.163, 8.045], [4.986, 8.916, 5.816], [4.203, 4.299, 9.882], [1.595, 0.161, 9.168], [9.82, 9.094, 12.125], [0.806, 8.001, 5.324], [0.138, 6.085, 6.989], [6.625, 2.439, 6.193], [0.395, 4.103, 16.074], [6.958, 1.058, 10.922], [8.731, 3.12, 10.115], [8.327, 10.273, 16.107], [0.255, -0.17, 14.829], [3.206, 7.613, 11.199], [2.778, 10.134, 8.209], [0.42, 8.555, 11.071], [1.266, 2.675, 8.1], [3.678, 4.028, 8.411], [6.469, 0.862, 6.714], [5.849, 6.773, 10.645], [5.841, 8.328, 11.116], [5.156, 4.728, 12.476], [7.447, 4.266, 7.974], [7.717, 10.283, 6.658], [4.834, 8.659, 7.422], [3.55, 8.438, 5.13], [6.718, 0.143, 9.631], [1.484, 5.181, 6.819], [7.299, 7.582, 7.408], [4.509, 1.942, 12.511], [7.956, 9.655, 9.131], [0.259, 2.335, 11.87], [5.354, 0.035, 5.789], [1.85, 8.243, 11.848], [2.321, 7.546, 5.752], [2.032, 5.925, 18.911], [7.106, 7.598, 16.838], [3.006, 3.929, 24.726], [5.451, 7.423, 24.774], [4.538, 9.055, 18.855], [5.771, 5.671, 22.962], [6.888, 0.423, 23.241], [4.29, 1.854, 19.11], [3.05, 5.668, 22.765], [4.515, 6.098, 18.637], [1.832, 7.434, 21.058], [8.304, 9.171, 22.765], [6.888, 3.922, 23.248], [8.258, 7.424, 24.722], [3.004, 0.424, 24.717], [1.639, 7.42, 23.243], [5.446, 0.419, 24.766], [8.315, 5.984, 17.105], [1.019, 0.917, 17.304], [8.697, 5.687, 15.13], [8.541, 9.242, 20.658], [7.087, 7.374, 21.116], [8.252, 0.425, 24.718], [6.842, 2.199, 19.277], [0.518, 7.484, 19.377], [9.552, 5.671, 24.35], [7.288, 5.928, 18.976], [1.639, 3.922, 23.248], [4.304, 9.169, 24.345], [5.77, 2.173, 22.959], [0.524, 9.172, 22.963], [1.895, 0.851, 15.575], [3.061, 7.359, 16.86], [5.45, 3.918, 24.777], [4.435, 7.392, 20.844], [8.298, 2.176, 22.765], [4.301, 5.67, 24.353], [1.636, 0.423, 23.246], [3.049, 2.179, 22.767], [8.352, 5.56, 20.68], [6.891, 7.421, 23.247], [3.01, 2.232, 20.629], [0.52, 5.671, 22.956], [7.156, 0.434, 21.083], [5.641, 9.533, 15.11], [5.654, 3.553, 17.396], [8.452, 2.246, 20.558], [8.256, 3.929, 24.723], [3.052, 9.169, 22.761], [0.519, 2.172, 22.956], [1.868, 0.349, 20.966], [4.432, 0.189, 20.96], [2.05, 4.035, 21.184], [7.077, 9.165, 19.274], [0.512, 0.484, 19.232], [9.416, 1.809, 18.679], [9.551, 9.171, 24.352], [3.264, 5.633, 20.668], [0.201, 7.419, 24.773], [0.195, 0.423, 24.775], [4.301, 2.172, 24.352], [4.447, 4.019, 20.358], [0.199, 3.919, 24.773], [9.578, 4.04, 20.151], [3.008, 7.422, 24.716], [3.251, 9.122, 20.695], [9.55, 2.172, 24.35], [5.954, 7.448, 19.397], [8.511, 3.998, 17.364], [5.77, 0.337, 19.469], [5.775, 9.17, 22.954], [8.298, 5.673, 22.765], [4.315, 3.529, 16.244], [7.219, 3.934, 21.175], [7.115, 8.826, 11.98], [9.945, 9.177, 19.117], [1.528, 2.358, 14.243], [1.493, 2.338, 19.358], [8.192, 3.522, 13.265], [0.198, 3.668, 18.094], [9.639, 0.528, 20.835], [5.005, 4.35, 14.915], [7.213, 8.952, 15.746], [3.07, 4.561, 16.952], [6.506, 2.441, 12.592], [10.299, 4.744, 11.536], [5.027, 0.623, 15.886], [7.484, 2.099, 16.864], [2.433, 1.628, 12.369], [3.38, 9.959, 16.316], [5.396, 3.261, 19.084], [3.232, 8.913, 17.678], [5.939, 0.499, 17.402], [3.738, 1.903, 15.901], [9.272, 1.988, 15.304], [7.857, 6.576, 13.901], [3.585, 6.464, 14.052], [9.608, 7.254, 20.732], [10.442, 7.146, 10.509], [10.015, 6.312, 18.04], [10.089, 3.746, 14.148], [3.797, 8.539, 14.367], [6.117, 6.627, 14.009], [1.974, 9.079, 18.912], [4.436, 8.423, 12.04]]}, "run_times": ["melt and quench of 2 cells with the learned potential PET-MAD, 64 runs (177 atoms): 2,208 to 4,843 s each on 4 vCPUs (AMD EPYC, Intel Xeon).", "r²SCAN relaxation, 127 runs (177 atoms): 506 to 12,526 s each on 16 vCPUs (AMD EPYC, Intel Xeon).", "HSE06 single point, 4 runs (177 atoms): 598 to 713 s each on 16 vCPUs (AMD EPYC).", "r²SCAN relaxation, with no result as it passed its time limit: 21,604 s on 16 vCPUs (AMD EPYC)."]}